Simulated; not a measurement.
{"material": "amorphous Hf₆₈Si₃₂ oxide", "nominal_atomic_percent": {"Hf": 22.67, "O": 66.67, "Si": 10.67}, "how_its_cells_were_made": "The learned potential PET-MAD-S 1.6 cooled 6 melts of about 102 atoms (starting temperature 4300 to 4400 K) at 94 to 98 K/ps, with its pressure corrected to DFT's, to 45% of their starting temperature, and then to 300 K in a few ps. VASP, in r²SCAN+rVV10 without spin, then relaxed each glass's atoms and volume at 0 K. Springs kept the hot anions from pairing. So fast a quench leaves more disorder than a real glass has, and the composition may really crystallise or unmix.", "cell": "Number 4 of 6. One cell's values scatter about the glass's.", "atoms_in_the_cell": {"Hf": 23, "O": 66, "Si": 10}, "structure": {"method": "A learned potential's quench, last relaxed in r²SCAN+rVV10 by our DFT code.", "cubic_cell_side_angstrom": 10.695, "positions_angstrom": {"Hf": [[0.68, 5.66, 9.11], [5.95, 8.87, 4.35], [6.81, 7.03, 2.22], [3.4, 6.64, 4.14], [9.6, 3.47, 6.23], [0.49, 0.68, 5.43], [9.65, 9.66, 8.41], [1.57, 1.7, 8.43], [1.82, 0.36, 2.5], [4.13, 6.25, 10.21], [4.71, 6.82, 7.18], [3.48, 10.04, 5.69], [6.49, 1.17, 5.72], [1.47, 6.87, 1.86], [2.15, 3.36, 4.09], [2.16, 3.56, 0.54], [6.11, 4.8, 4.81], [8.34, 6.25, 6.99], [5.9, 4.1, 1.41], [4.63, 1.94, 9.84], [9.35, 4.71, 1.63], [4.75, 1.58, 2.91], [9.02, 8.84, 5.22]], "O": [[3.88, 8.5, 0.34], [8.86, 8.41, 9.76], [7.88, 2.14, 6.86], [4.84, 5.46, 8.61], [8.45, 8.22, 7.1], [7.75, 8.05, 3.79], [2.68, 8.25, 6.54], [0.25, 4.5, 4.86], [5.02, 3.8, 3.2], [10.15, 9.96, 3.85], [2.18, 5.71, 0.21], [7.68, 4.03, 0.34], [5.58, 8.69, 2.23], [0.21, 7.25, 0.29], [0.92, 1.85, 3.79], [4.79, 10.68, 9.69], [0.22, 2.17, 6.9], [6.45, 6.32, 6.34], [4.72, 0.84, 6.58], [6.84, 2.11, 3.93], [5.56, 2.09, 1.11], [9.23, 8.95, 1.6], [2.58, 3.4, 6.06], [3.52, 7.07, 2.13], [10.34, 6.12, 2.81], [8.19, 0.31, 8.68], [9.29, 1.84, 4.82], [4.2, 4.04, 0.14], [0.49, 3.94, 1.47], [2.55, 1.76, 10.32], [2.11, 0.49, 6.76], [7.43, 10.11, 5.37], [5.26, 0.08, 4.24], [0.12, 0.35, 1.51], [5.54, 6.64, 3.88], [3.64, 2.39, 8.06], [1.34, 3.78, 9.26], [2.51, 6.67, 8.54], [1.97, 10.35, 4.39], [8.9, 3.1, 2.58], [0.4, 7.95, 8.2], [10.14, 5.12, 7.5], [7.69, 5.4, 8.66], [5.41, 3.19, 5.99], [0.33, 0.27, 8.98], [8.92, 2.97, 8.94], [4.1, 5.59, 5.65], [3.81, 8.69, 3.92], [6.4, 2.3, 9.03], [1.98, 8.9, 2.01], [3.79, 10.58, 2.05], [8.34, 0.54, 2.57], [8.05, 4.6, 5.58], [5.09, 8.69, 6.14], [1.38, 7.06, 4.25], [7.24, 5.1, 2.82], [9.7, 6.84, 5.32], [4.88, 8.0, 8.91], [2.65, 9.35, 8.88], [2.43, 5.11, 3.09], [3.64, 1.92, 4.63], [10.15, 10.01, 6.44], [9.78, 5.03, 10.23], [5.68, 6.08, 0.8], [8.44, 6.66, 1.04], [2.83, 2.31, 2.23]], "Si": [[7.82, 1.84, 8.47], [4.11, 9.25, 9.62], [3.93, 2.47, 6.36], [1.98, 8.15, 8.0], [0.09, 6.07, 4.4], [9.38, 7.84, 0.43], [8.41, 1.9, 3.45], [9.64, 10.31, 2.32], [8.41, 4.37, 9.62], [3.8, 8.81, 2.06]]}}, "density": {"method": "The volume that VASP's r²SCAN+rVV10 gave after the learned potential's quench.", "known_error": "It was 4% from the measured density (root mean square) in 45 oxide glasses and dense films.", "g_per_cm3": 7.39}, "thermal_conductivity": {"method": "Calculated by the harmonic theory of Allen and Feldman, in r²SCAN+rVV10 without spin, by our plane-wave PAW DFT code. That relaxed the cell's atoms again at its volume, to 0.003 eV/Å, and found its force constants by perturbation theory, at 500 eV and Γ. They were interpolated to 4×4×4 wavevectors, with the long-ranged forces of the Born charges. A mode's diffusivity sums its couplings to the others by the heat flux, and we gave that sum's delta function a Gaussian's standard deviation of 1.3 meV, which is four spacings of the lower half of the modes. The modes have Bose–Einstein statistics, and the structure is frozen at every temperature. Anharmonicity, the long free paths of sound waves, any electrons' heat and a film's interfaces are left out.", "known_error": "It usually reads low, and it failed its check on films. For about 55 bulk oxide glasses at room temperature, it gave a median 0.8 of the measured value, and 0.65 to 1.1 for eight in ten. About a quarter of those were measured as diffusivities, which we multiplied by our own heat capacities. For 19 oxide and nitride films the median was 0.8 too, but that range was 0.5 to 1.6, and it predicted the changes between one laboratory's films no better than assuming none. In–Zn and In–Ga–Zn oxides read 0.45 to 0.75, and no oxide of Hf or Zr could be checked. Other temperatures are nearly unchecked, and the cold values can be much lower still, as Si₃N₄'s was at 100 K.", "at_300_k_w_per_m_k": 0.72, "along_x_y_and_z_at_300_k_w_per_m_k": [0.706, 0.733, 0.721], "by_temperature_w_per_m_k": {"100 K": 0.352, "150 K": 0.486, "200 K": 0.589, "250 K": 0.665, "300 K": 0.72, "400 K": 0.791, "500 K": 0.831, "600 K": 0.856}}, "dielectric_response": {"method": "Perturbation theory in r²SCAN+rVV10 by our DFT code, on a shifted 2×2×2 mesh, with the ions' part from the harmonic modes at Γ. One soft mode can dominate that part in a cell.", "known_error": "These weren't themselves checked against measurements. In 356 oxide cells both constants were a median 2% above those of a method in VASP, whose static constant erred by about 25% against measured oxides. That one was 1.6 to 1.8 times too high for five of nine films with much La or Zr, and only 0.4 to 0.6 of the four highest measured constants, those of Nb₂O₅, SrTa₂O₆, LaLuO₃ and a bismuth borate.", "electronic_dielectric_constant": 3.73, "static_dielectric_constant": 15.4, "mean_born_charges_e": {"Hf": 4.86, "O": -2.23, "Si": 3.55}}, "run_times": ["r²SCAN+rVV10 relaxation, perturbation theory with a field and Allen–Feldman sums in our DFT code (99 atoms): 707 s on 16 vCPUs (AMD EPYC)."]}